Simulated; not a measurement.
{"formula": "MgBe2Te3", "space_group": "Cc", "property": "point defect", "of": {"defect": "interstitial Te"}, "method": {"name": "HSE06 supercell at one k-point, with the atoms held where r²SCAN+rVV10 left them after a search in PBEsol, and corrected for its size", "program": "VASP 6.6.1, with our DFT code for the band gap and the permittivities, and pydefect 0.10.1 for the correction"}, "notes": ["Charges from +4 to −2 were calculated, in a supercell of 48 atoms whose images lie 11.0 Å apart. There, at one mean-value k-point, away from Γ, VASP relaxed 23 defect structures with PBEsol, and then, with r²SCAN+rVV10, the best at each charge that the defect held. A relaxation stops, often at its first step in the second functional, once it is predicted to gain under 4 meV more in the first or 8 meV in the second, and that gain is counted. One that runs out of steps may have up to 50 meV left. The size correction (after Kumagai and Oba) uses a static permittivity of 8.2 to 8.3 by axis.", "The remaining notes are on the crystal's structure and ground state.", "The gap in r²SCAN+rVV10 is typically 20 to 30% too narrow, by our tests.", "With spin–orbit coupling a gap in r²SCAN+rVV10 is usually too narrow, so it needn't be nearer the real one than the gap without."], "caution": "Some of these results are doubtful; see the notes after them.", "structure": {"cell": {"a": 7.219, "b": 12.614, "c": 7.152, "beta": 108.58}, "sites": [["Mg", "4a", 0, 0.0862, 0], ["Be", "4a", 0.0011, 0.4165, 0.9937], ["Be", "4a", 0.497, 0.2427, 0.9929], ["Te", "4a", 0.3554, 0.3986, 0.0976], ["Te", "4a", 0.3602, 0.233, 0.6262], ["Te", "4a", 0.4034, 0.08, 0.1295]], "relaxed_in": "r²SCAN+rVV10", "starting_structure": "a calculated one from the Alexandria database"}, "values": {"host_band_gap_eV": 2.76, "stable_charges": [2, 1, 0, -1, -2], "transition_levels": [{"charges": "+2/+1", "above_valence_band_eV": 0.35, "below_conduction_band_eV": 2.41}, {"charges": "+1/0", "above_valence_band_eV": 0.37, "below_conduction_band_eV": 2.38}, {"charges": "0/-1", "above_valence_band_eV": 2.07, "below_conduction_band_eV": 0.69}, {"charges": "-1/-2", "above_valence_band_eV": 2.17, "below_conduction_band_eV": 0.58}]}, "ground_state": {"method": "r²SCAN+rVV10", "program": "our DFT code", "energy_above_hull_meV_per_atom": 45, "magnetic_order": "none"}, "notes_on_the_results": {"notes": ["VASP then ran HSE06 on seven of the defect's structures and on the perfect cell, with the atoms held. Those are the states that were stable in r²SCAN or might become so, and the hybrid hasn't tested any other charge. The valence-band top is the perfect cell's highest level, moved by r²SCAN's step from its k-point to the true top, and the gap of 2.8 eV is HSE06's by our DFT code. These values leave out spin–orbit coupling, which narrows the ground state's gap by 0.26 eV.", "As the Fermi level rises through the gap, the defect's charge goes from +2 to +1, then 0, then −1, then −2. (+2/+1) lies 0.35 eV above the valence-band top and 2.41 eV below the conduction-band bottom. (+1/0) lies 0.37 eV above the valence-band top and 2.38 eV below the conduction-band bottom. (0/−1) lies 2.07 eV above the valence-band top and 0.69 eV below the conduction-band bottom. (−1/−2) lies 2.17 eV above the valence-band top and 0.58 eV below the conduction-band bottom.", "Counting from the valence-band top, the study from r²SCAN+rVV10's energies, in the same gap, has (+2/+1) at 0.39 eV; (+1/0) at 0.52 eV; (0/−1) at 2.01 eV; (−1/−2) at 2.29 eV.", "At a charge of −2, it has 2 Be at 2.37 Å and 2 Mg at 2.64 to 3.22 Å, and 2 Te atoms have moved 0.7 to 1.0 Å away from it. At a charge of −1, with one unpaired electron and 66% of the atoms' spin on two Te, it has 2 Be at 2.37 to 2.44 Å and 2 Mg at 2.91 to 3.02 Å, and one Te atom has moved 1.4 Å away from it. At a charge of 0, it has 1 Be at 2.29 Å, 1 Te at 2.69 Å and 1 Mg at 2.82 Å, and one Te atom has moved 1.2 Å away from it. At a charge of +1, with one unpaired electron and 76% of the atoms' spin on two Te, it has 2 Te at 2.77 to 3.07 Å and 2 Mg at 2.88 to 2.97 Å, and one Mg atom has moved 1.8 Å away from it. At a charge of +2, it has 2 Mg at 2.84 to 3.21 Å and 3 Te at 2.86 to 3.07 Å, and one Mg atom has moved 2.1 Å away from it.", "Each charge's spin was chosen at a k-point that splits degenerate levels, and in PBEsol unless another came close there, so a higher one may be the true one. Only its likeliest places were calculated, so a lower one may have been missed. At a charge of +2 it has pushed one Mg so far that it may have taken that atom's site, and left that atom as the interstitial. The two may then cost less apart. Only the nearest neighbours are listed, so longer bonds may be left out.", "The charges +1 and −1 are stable by 0.05 eV at most, which is within this method's error, so they may not all be stable. HSE06 often makes so wide a gap too narrow, by a few tenths of an eV or, in the widest, by over 2 eV, so levels may lie further from one edge or both than is given, and one just inside the true gap may be missed."], "on_the_method": {"known_error": "This sort of defect wasn't checked systematically, but donors' levels deeper than 0.1 eV were 0.3 eV from measured ones on average, and anion vacancies' 0.5 eV."}}, "run_times": {"this_property": ["Our DFT code, r²SCAN single point, 2 runs (12 atoms): 15 s (36 k-points) and 30 s (135 k-points) on 4 vCPUs (AMD EPYC).", "Our DFT code, r²SCAN single point with band energies (12 atoms, 36 k-points, bands at 79 k-points): 15 s on 16 vCPUs (AMD EPYC).", "Our DFT code, r²SCAN single point with band energies, 2 runs (12 atoms, 36 k-points): 17 s (bands at 8 k-points) and 21 s (bands at 20 k-points) on 4 vCPUs (AMD EPYC).", "Our DFT code, HSE06 single point with band energies (12 atoms, 36 k-points, bands at 1 k-point): 4.2 min on 16 vCPUs (Intel Xeon).", "Our DFT code, r²SCAN single point with band energies (12 atoms, 4×4×4 k-mesh, bands at 4 k-points): 16 s on 4 vCPUs (Intel Xeon 6975P-C).", "Our DFT code, r²SCAN DFPT Γ-point phonons, permittivity and Born charges with their ground state (12 atoms, 60 k-points, further k-points of its own for the field's response): 6.7 min on 4 vCPUs (Intel Xeon Platinum 8488C).", "pydefect, finite-size charge corrections, 39 runs: 2 to 4 s each on 4 vCPUs, summing to 85 s.", "Its runs, timed or not, include those on the perfect crystal, and the semilocal search for the defect's structures."]}}